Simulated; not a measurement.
{"formula": "TlAgTe", "space_group": "Pnma", "property": "point defect", "of": {"defect": "Fe on Ag's site"}, "method": {"name": "r²SCAN+rVV10 supercell at one k-point, searched from several starting structures in PBEsol, corrected for its size, and set against HSE06's band edges", "program": "VASP 6.6.1, with our DFT code for the band edges and the permittivity, and pydefect 0.10.1 for the correction", "known_error": "Twenty-nine levels of Ti to Cu, nearly all in tetrahedral semiconductors, were 0.2 eV from measured ones on average, but both in gaps of over 3.5 eV were 0.8 too high; formation energies were 0.5 eV off for Schottky and Frenkel pairs, nearly all in halides, and a like calculation of neutral oxygen vacancies was 0.8 eV off."}, "notes": ["Charges from +3 to −3 were calculated, in a supercell of 48 atoms whose images lie 11.7 Å apart. There, at one mean-value k-point, away from Γ, VASP relaxed 43 defect structures with PBEsol, and then, with r²SCAN+rVV10, the best at each charge that the defect held. A relaxation stops, often at its first step in the second functional, once it is predicted to gain under 4 meV more in the first or 8 meV in the second, and that gain is counted. One that runs out of steps may have up to 50 meV left. The size correction (after Kumagai and Oba) uses a static permittivity of 30 to 44 by axis.", "The remaining notes are on the crystal's structure and ground state.", "r²SCAN+rVV10 puts Cu's and Ag's filled d levels too high, so such a compound's gap is typically 0.6 to 1.1 eV too narrow, and can close.", "With spin–orbit coupling a gap in r²SCAN+rVV10 is usually too narrow, so it needn't be nearer the real one than the gap without."], "caution": "Some of these results are doubtful; see the notes after them.", "structure": {"cell": {"a": 8.696, "b": 4.885, "c": 7.823}, "sites": [["Tl", "4c", 0.0144, 0.25, 0.1761], ["Ag", "4c", 0.335, 0.25, 0.916], ["Te", "4c", 0.1842, 0.25, 0.6013]], "relaxed_in": "r²SCAN+rVV10", "starting_structure": "a measured one from the Crystallography Open Database"}, "values": {"host_band_gap_eV": 1.08, "stable_charges": [2, 1, 0], "transition_levels": [{"charges": "+2/+1", "above_valence_band_eV": 0.1, "below_conduction_band_eV": 0.99}, {"charges": "+1/0", "above_valence_band_eV": 0.82, "below_conduction_band_eV": 0.26}], "formation_energy_with_fermi_level_at_valence_band_top_eV": {"+2": 0.14, "+1": 0.24, "0": 1.06, "-1": 2.52, "-2": 4.03}, "formation_energy_with_fermi_level_in_mid_gap_eV": 0.78, "growth_for_these_energies": {"favours_the_defect": "most", "chemical_potentials_from_elements_at_0_K_eV": {"Fe": 0.0, "Ag": -0.1}, "in_equilibrium_with": ["elemental Fe", "solid FeTe from the Materials Project", "solid Tl₅Te₃ from the Materials Project"]}, "unpaired_electrons": {"+2": 5, "+1": 4, "0": 3}, "capture_of_a_carrier": {"charge_before": 0, "captures": "hole", "zero_phonon_line_eV": 0.82, "relaxation_energy_eV": 0.13, "mean_phonon_energy_meV": null, "huang_rhys_factor": null, "classical_barrier_to_nonradiative_capture_eV": null, "emission_peak_if_radiative_eV": 0.69, "emission_width_at_300_K_eV": 0.2}}, "ground_state": {"method": "r²SCAN+rVV10", "program": "our DFT code", "energy_above_hull_meV_per_atom": 0, "magnetic_order": "none"}, "repeats": [{"of": "the study of a defect", "report": ["Where the record gives no value, any figure that this repeat has for it isn't a value either.", "With r²SCAN+rVV10, our DFT code recomputed the charge states that are stable or nearly so, on VASP's structures, with its own PAW files and elemental energies. The conditions of growth, the permittivity and HSE06's shift of the band edges weren't recomputed. Our DFT code's orbitals weren't examined, so VASP's runs decide which states count, and which of them move with a band edge. VASP's values are in brackets. Counting from the valence-band top, it has (+2/+1) at 0.10 eV (0.10 eV); (+1/0) at 0.85 eV (0.82 eV). The defect's formation energy in mid-gap is 0.79 eV (0.78 eV), and its emission peaks at 0.72 eV (0.69 eV). The band is 0.20 eV wide (0.20 eV) at 300 K. The light is that of the transition that was picked from VASP's levels, and its relaxation is 0.13 eV (0.13 eV).", "VASP finds no acceptor level, and the states that our DFT code repeated give none.", "The repeat doesn't remove any doubt that the notes give."], "run_times": {"this_calculation": ["Our DFT code, r²SCAN+rVV10 single point, 5 runs (48 atoms, 1 k-point): from 64 s to 5.4 min (spin-polarised) on 4 vCPUs (Intel Xeon), summing to 16 min.", "pydefect, finite-size charge corrections, 3 runs: 2 s each on 4 vCPUs (AMD EPYC), summing to 6 s.", "Our DFT code, r²SCAN+rVV10 single point with band energies (12 atoms, 72 k-points, bands at 4 k-points): 29 s on 4 vCPUs (Intel Xeon).", "Our DFT code, r²SCAN+rVV10 single point with band energies (12 atoms, 72 k-points, bands at 26 k-points): 12 s on 16 vCPUs (Intel Xeon).", "Together these used 71 vCPU-minutes."]}}], "notes_on_the_results": {"notes": ["Aligned by the mean electrostatic potential, HSE06's valence-band top lies 0.23 eV below r²SCAN+rVV10's, and its conduction-band bottom 0.03 eV above r²SCAN+rVV10's, whose gap is 0.83 eV with the supercell's settings. These values leave out spin–orbit coupling, which narrows the ground state's gap by 0.25 eV. Unless it is said below, a deep level stays put while those edges move, so its depth changes by that edge's shift.", "No negative state was found to be stable in the gap (though the crossing (0/−1) lies only 0.37 eV inside the conduction band).", "At a charge of +1, with four unpaired electrons and 91% of the atoms' spin on one Fe, it has 4 Te at 2.70 to 2.74 Å and 2 Tl at 3.39 to 3.50 Å, where Ag had 4 Te at 2.79 to 3.04 Å and 2 Tl at 3.35 Å. At a charge of 0, with three unpaired electrons and 97% of the atoms' spin on one Fe, it has 4 Te at 2.69 to 2.78 Å and 2 Tl at 3.25 to 3.39 Å, where Ag had 4 Te at 2.79 to 3.04 Å and 2 Tl at 3.35 Å. At a charge of +2, with five unpaired electrons and 80% of the atoms' spin on one Fe, it has 4 Te at 2.66 Å and 1 Tl at 3.50 Å, where Ag had 4 Te at 2.79 to 3.04 Å and 2 Tl at 3.35 Å (of which 1 Tl is now 3.55 Å away).", "At a charge of 0 the defect can capture a hole from the valence-band top, which frees 0.82 eV. The atoms then move, by 4.1 amu^½ Å in mass-weighted distance, and give 0.13 eV to phonons, so the emission peaks at 0.69 eV. Of that relaxation, 0.07 eV is the correction for the cell's size, mostly for the ions' polarisation beyond it. The motion and its forces are only those within the cell. They relax too little within the cell for the phonons' energy to be told from noise, but by a classical estimate the band is 0.20 eV wide at half its height at 300 K. As it came, that energy is 10 meV, for a Huang–Rhys factor of 13.7, which is only for information. The two states' parabolas cross 0.90 eV up, which is the classical barrier to capture without light. Any error in HSE06's gap passes into these energies. This isn't the light of a transition within Fe's own d or f shells, which wasn't calculated. With so little relaxation the barrier can't be told from noise either. In our tests in GaN, this method's emission peaks were 0.15 to 0.9 eV too low.", "Where Fe has a partly filled d or f shell, its levels are less sure, since r²SCAN misplaces such a shell. That near the valence-band top, and at so high a charge, (+2/+1) may not lie in the gap at all, given the error of the correction for the cell's size.", "With the Fermi level at the valence-band top, the formation energy is 1.93 eV at a charge of +3 and 6.38 eV at −3. By these runs those charges are never stable, and in a larger cell the defect may not keep them.", "At a charge of −1 and −2, where it isn't stable, the last carriers may be the band's own, which only so small a cell holds near the defect. The level (+2/+1) lies inside r²SCAN's own valence band, and would leave the gap if it moved with that edge to HSE06's. Only the nearest neighbours are listed, so longer bonds may be left out."]}, "run_times": {"this_property": ["Our DFT code, r²SCAN single point, 2 runs (12 atoms): 9 s (45 k-points) and 13 s (128 k-points) on 4 vCPUs (Intel Xeon 6975P-C).", "Our DFT code, r²SCAN single point with band energies, 5 runs (12 atoms, 72 k-points): from 12 s (bands at 10 k-points) to 38 s (bands at 87 k-points) on 4 vCPUs, summing to 1.9 min.", "Our DFT code, HSE06 single point with band energies (12 atoms, 54 k-points, bands at 8 k-points): 5.2 min on 16 vCPUs (AMD EPYC).", "Our DFT code, HSE06 single point (12 atoms, 54 k-points): 2.1 min on 16 vCPUs (AMD EPYC).", "Our DFT code, r²SCAN single point with band energies (12 atoms, 72 k-points, bands at 4 k-points): 17 s on 4 vCPUs (AMD EPYC).", "Our DFT code, r²SCAN DFPT Γ-point phonons, permittivity and Born charges with their ground state (12 atoms, 72 k-points, 270-point k-mesh for the density and further k-points of its own for the field's response): 3.3 min on 16 vCPUs (AMD EPYC).", "pydefect, finite-size charge corrections, 47 runs: 2 to 3 s each on 4 vCPUs, summing to 1.8 min.", "Its runs, timed or not, include those on the perfect crystal, and any on an element, but not those behind its hull of competing phases."]}}